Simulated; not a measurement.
{"formula": "Na4HF3", "space_group": "Pm-3m", "property": "Bader charges", "method": {"name": "r²SCAN, with Bader's analysis of the density", "program": "our DFT code", "known_error": "In our tests on over 100 crystals, our DFT code's and VASP's mean charges of an element differed by 0.01 e in the median, and by about 0.3 e at most, in perchlorates, where our DFT code's match a calculation with all the electrons."}, "notes": ["A Bader charge is not an oxidation state: in a salt it's usually smaller, and in an alloy it also counts how the atoms share the space.", "Our own script averages the atoms' charges, and gives any maximum of the density on a bond between two like atoms of a non-metal or metalloid to those atoms.", "The remaining notes are on the crystal's structure and ground state.", "The gap in r²SCAN is typically 20 to 30% too narrow, by our tests."], "structure": {"cell": {"a": 4.631}, "sites": [["Na", "1a", 0, 0, 0], ["Na", "3c", 0, 0.5, 0.5], ["H", "1b", 0.5, 0.5, 0.5], ["F", "3d", 0.5, 0, 0]], "relaxed_in": "r²SCAN", "starting_structure": "a calculated one from the Alexandria database"}, "values": {"mean_charges_e": {"Na": 0.87, "H": -0.79, "F": -0.9}, "mean_basin_volumes_Å3": {"Na": 8.2, "H": 15.5, "F": 16.9}}, "ground_state": {"method": "r²SCAN", "program": "our DFT code", "energy_above_hull_meV_per_atom": 5, "magnetic_order": "none"}, "run_times": {"this_property": ["Our DFT code, r²SCAN single point with Bader charges (8 atoms, 500 k-points): 5 s on 4 vCPUs (Intel Xeon)."]}}